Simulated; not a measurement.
{"film": "densified amorphous SiO₂", "gas": "O₂", "method": "Plane-wave PAW DFT in VASP 6.6.1, at Γ, in fixed periodic cells with one neutral molecule or atom of the gas. The learned potential PET-MAD-S 1.6, with D3, proposed the sites and paths, and chose the optimiser's steps. It knows no spin, so it was shown N₂ in place of O₂. The search can therefore miss places where O₂ takes an electron from the film or reacts with it. Any structure here was then relaxed on r²SCAN+rVV10's own forces, with a cutoff of 400 eV and VASP's standard PAW datasets for most non-metals. Those settings also gave the vibrations, and leave multiple bonds such as N₂'s about 1% too long. Energies are single points at those structures, with more accurate datasets and a cutoff of 600 eV, in r²SCAN+rVV10, rev-vdW-DF2, PBE0-D3(BJ) and r²SCAN. The last lacks long-range dispersion, and any of them may prefer another site or path than the first's. O₂ is held in its triplet. Energies have no zero-point or thermal term, unless they say so.", "cells": "The film is modelled by 5 periodic cells, with no surface, which were chosen from 12 for a low energy and a wide gap. Each was built from chosen groups, with no dangling bond, by Wooten, Winer and Weaire's bond switching on our own rough springs, at a chosen 2.7 g/cm³, so its chemistry is assumed, and a deposited film has more defects. The learned potential PET-MAD-S 1.6 then relaxed each, with or without a brief anneal, and kept whichever of 40 or more local disturbances lowered it, and r²SCAN+rVV10 relaxed it to zero stress. This case tried 5 of them, with their atoms relaxed again in VASP.", "check_against_measurements": "This case has no verdict of its own. r²SCAN+rVV10's medians, with zero-point energy, were compared with measurements by marks that were set beforehand. For He, Ne, H₂, O₂, Ar and N₂ in plain, melt-quenched amorphous SiO₂ they're 0.07 eV from silica glass's heats of solution on average, and five bind too strongly. That passes the mark of 0.1 eV, but is 64% of their mean size, so it shows little more than that they're small. SiO₂ of ordinary density that was built by bond switching does the same.", "known_errors": "These are in r²SCAN+rVV10, with percentages of the values' mean size. A case's cells scatter by 0.12 eV (33%) on average, as a standard deviation, so a median of five is itself rough. In cells of 22 films, nearly all of light elements, eight k-points, relaxing at the final settings, or single points in a second code (our DFT code) each moved the value by at most 0.006 eV (under 2%) on average, as did eight copies of the cell with one molecule, in the learned potential. A harder search from another seed found a site more than 0.05 eV lower in 1 of 30 cells, by 0.38 eV (57% of that one).", "film_alone": {"atoms_in_a_cell": {"Si": 40, "O": 80}, "density_g_per_cm3": 2.55, "median_gap_at_Γ_eV": {"r²SCAN+rVV10": 6.13, "rev-vdW-DF2": 5.42, "PBE0-D3(BJ)": 8.2, "r²SCAN": 6.24}}, "definitions": "A cell's energy of solution is that of moving one molecule or atom from the vacuum to the lowest site found in that cell, and is negative where it binds. The gas has to stay whole, with no new covalent bond, though it may bind to a metal's ion, and H₂O, NH₃, HF and H₂ to any cation. The potential relaxed it from dozens of starts in each cell, and r²SCAN+rVV10 from the lowest few of those. A real film also has rare sites that cells so small lack, which could hold the first of a gas more tightly. The gas's vibrations are harmonic, with the film held. One whose force constant is negative or under 0.05 eV/Å² is listed as soft, and is raised to that wherever it's used. The film's strain energy is that of its atoms as they stand, with the gas taken away, minus the relaxed film's. Two of the film's atoms count as bonded up to 0.33 Å beyond their covalent radii's sum, but not a metal to a metal, Si or Ge, nor two cations that only share an edge. A bond is listed as broken or made only if their distance also changes by more than 0.5 Å.", "cells_with_a_value": 5, "free_gas_in_r²SCAN+rVV10": {"bonds_Å": [1.224], "wavenumbers_per_cm": [1640]}, "median_energy_of_solution_eV": {"r²SCAN+rVV10": -0.14, "rev-vdW-DF2": -0.03, "PBE0-D3(BJ)": 0.03, "r²SCAN": 0.13}, "methods_with_dispersion_agree": {"on_the_sign": false, "spread_eV": 0.17, "as_a_percent_of_r²SCAN+rVV10's": 121}, "r²SCAN+rVV10's_median_with_the_gas's_zero-point_energy_eV": -0.1, "by_cell": {"cell 1": {"energy_above_the_free_gas_eV": {"r²SCAN+rVV10": 0.06, "rev-vdW-DF2": 0.21, "PBE0-D3(BJ)": 0.25, "r²SCAN": 0.33}, "r²SCAN+rVV10": {"zero-point_energy_above_the_free_gas's_eV": 0.04, "gas's_wavenumbers_per_cm": [50, 90, 140, 190, 220, 1630], "gas's_bonds_Å": [1.224], "nearest_contacts_Å": "O···O 2.65, O···O 2.67, O···O 2.69, O···O 2.70, O···O 2.72, O···O 2.89", "gas's_Bader_charge": -0.04, "gas's_share_of_its_free_spin": 0.98, "from_its_centre_to_the_untouched_film's_nearest_atom_Å": 2.47, "film's_largest_move_Å": "O 0.19", "film's_strain_energy_eV": 0.08, "film's_bonds_changed": "none", "gas's_atoms_from_its_centre_Å": "O 0.16 0.16 0.57; O -0.16 -0.16 -0.57", "film's_atoms_within_4_Å_of_that_centre": "O -2.40 -0.88 0.73; O 1.86 1.23 -1.63; O 2.31 -1.75 -0.15; O 1.54 2.42 0.67; O 0.83 -2.04 1.99; O -1.77 -2.05 -1.67; O -1.89 1.11 2.36; Si -2.88 -1.38 -0.74; Si 0.72 2.10 -2.42; Si 2.64 1.96 -0.41; O 0.04 3.08 -1.30; O -0.56 1.33 -3.06; Si 0.40 3.47 0.23; Si -3.06 0.24 1.70; Si 2.00 -2.71 1.10; O -0.75 3.26 1.34; Si -0.90 2.35 2.69; O 1.69 -1.87 -2.72; O 0.55 1.83 3.23; O -3.46 -0.08 -1.51; Si 2.89 -1.91 -1.65; O 3.71 1.09 0.41; Si -0.13 -2.12 3.29"}}, "cell 2": {"energy_above_the_free_gas_eV": {"r²SCAN+rVV10": -0.32, "rev-vdW-DF2": -0.21, "PBE0-D3(BJ)": -0.16, "r²SCAN": -0.06}, "r²SCAN+rVV10": {"zero-point_energy_above_the_free_gas's_eV": 0.03, "gas's_wavenumbers_per_cm": [60, 70, 90, 100, 120, 1640], "gas's_bonds_Å": [1.223], "nearest_contacts_Å": "O···O 2.88, O···O 2.93, O···O 3.01, O···O 3.02, O···O 3.03, O···O 3.08", "gas's_Bader_charge": -0.03, "gas's_share_of_its_free_spin": 0.99, "from_its_centre_to_the_untouched_film's_nearest_atom_Å": 2.96, "film's_largest_move_Å": "O 0.07", "film's_strain_energy_eV": 0.01, "film's_bonds_changed": "none", "gas's_atoms_from_its_centre_Å": "O 0.56 -0.18 0.16; O -0.56 0.18 -0.16", "film's_atoms_within_4_Å_of_that_centre": "O -0.32 -2.72 -1.21; O 0.42 3.07 0.31; O -0.53 -0.74 -3.10; O -1.58 2.16 1.89; O 2.38 -0.61 -2.22; O 2.44 0.63 2.18; O 0.34 -0.83 3.22; O 1.35 1.80 -2.56; O -3.42 -0.34 0.18; O -1.30 1.75 -2.72; O 2.89 2.16 0.13; Si -0.53 -2.33 -2.78; O 2.63 -2.54 -0.33; Si 1.97 -0.65 3.04; Si 3.33 -1.31 -1.10; Si -1.74 0.33 -3.35; Si -0.74 3.47 1.37; Si 3.52 1.00 1.02; O 0.81 -3.55 1.09; O 3.80 -0.24 0.03; O -2.97 -0.12 -2.42; Si -0.23 -3.89 -0.09; O 2.57 -1.94 2.25"}}, "cell 3": {"energy_above_the_free_gas_eV": {"r²SCAN+rVV10": -0.12, "rev-vdW-DF2": -0.01, "PBE0-D3(BJ)": 0.07, "r²SCAN": 0.15}, "r²SCAN+rVV10": {"zero-point_energy_above_the_free_gas's_eV": 0.04, "gas's_wavenumbers_per_cm": [40, 80, 130, 150, 180, 1630], "gas's_bonds_Å": [1.224], "nearest_contacts_Å": "O···O 2.69, O···O 2.72, O···O 2.76, O···O 2.85, O···O 2.87, O···O 2.95", "gas's_Bader_charge": -0.03, "gas's_share_of_its_free_spin": 0.99, "from_its_centre_to_the_untouched_film's_nearest_atom_Å": 2.8, "film's_largest_move_Å": "O 0.10", "film's_strain_energy_eV": 0.04, "film's_bonds_changed": "none", "gas's_atoms_from_its_centre_Å": "O -0.44 0.07 0.42; O 0.44 -0.07 -0.42", "film's_atoms_within_4_Å_of_that_centre": "O 1.76 0.72 2.11; O 1.90 -1.80 1.15; O -0.47 -2.78 0.74; O 0.02 1.36 -2.65; O 0.69 2.73 1.02; O -2.10 1.89 -1.34; O -3.15 0.19 0.41; O -1.48 -2.38 -1.66; Si 2.38 -0.74 2.28; Si 2.09 2.21 1.64; Si 0.99 -3.12 1.31; Si -1.71 -3.10 -0.22; O 0.76 -1.66 -3.04; O 2.66 0.75 -2.31; Si -1.22 2.40 -2.56; Si -3.44 1.20 -0.82; Si 1.57 1.74 -2.97; O -1.68 0.91 3.29; O 3.13 2.20 0.40; O -3.04 -2.48 0.45; Si -0.66 -2.46 -3.04"}}, "cell 4": {"energy_above_the_free_gas_eV": {"r²SCAN+rVV10": -0.25, "rev-vdW-DF2": -0.13, "PBE0-D3(BJ)": -0.1, "r²SCAN": 0.0}, "r²SCAN+rVV10": {"zero-point_energy_above_the_free_gas's_eV": 0.03, "gas's_wavenumbers_per_cm": [50, 90, 90, 110, 170, 1630], "gas's_bonds_Å": [1.225], "nearest_contacts_Å": "O···O 2.75, O···O 2.81, O···O 3.02, O···O 3.07, O···O 3.09, O···O 3.09", "gas's_Bader_charge": -0.02, "gas's_share_of_its_free_spin": 0.99, "from_its_centre_to_the_untouched_film's_nearest_atom_Å": 2.79, "film's_largest_move_Å": "O 0.06", "film's_strain_energy_eV": 0.01, "film's_bonds_changed": "none", "gas's_atoms_from_its_centre_Å": "O 0.40 -0.46 0.09; O -0.40 0.46 -0.09", "film's_atoms_within_4_Å_of_that_centre": "O 1.47 2.35 0.63; O -2.75 -0.83 0.73; O -1.41 -1.74 -1.97; O 0.27 -0.06 -3.04; O -1.04 -1.67 2.55; O 3.37 0.34 0.21; Si -0.12 -1.65 -2.97; Si 2.85 1.87 -0.09; Si -2.26 -2.13 1.57; O -1.87 1.36 -2.66; O -1.61 -3.26 0.62; O 0.92 -2.72 -2.34; Si -3.57 0.57 0.87; O 2.66 1.97 -1.72; O 2.99 -2.00 -1.09; O -3.49 1.34 -0.54; O 1.67 -1.74 2.91; O -2.87 1.45 2.05; Si -0.55 1.25 -3.57"}}, "cell 5": {"energy_above_the_free_gas_eV": {"r²SCAN+rVV10": -0.14, "rev-vdW-DF2": -0.03, "PBE0-D3(BJ)": 0.03, "r²SCAN": 0.13}, "r²SCAN+rVV10": {"zero-point_energy_above_the_free_gas's_eV": 0.04, "gas's_wavenumbers_per_cm": [60, 120, 140, 160, 170, 1630], "gas's_bonds_Å": [1.223], "nearest_contacts_Å": "O···O 2.79, O···O 2.81, O···O 2.82, O···O 2.84, O···O 2.86, O···O 2.93", "gas's_Bader_charge": -0.02, "gas's_share_of_its_free_spin": 0.99, "from_its_centre_to_the_untouched_film's_nearest_atom_Å": 2.57, "film's_largest_move_Å": "O 0.18", "film's_strain_energy_eV": 0.05, "film's_bonds_changed": "none", "gas's_atoms_from_its_centre_Å": "O 0.36 0.28 -0.40; O -0.36 -0.28 0.40", "film's_atoms_within_4_Å_of_that_centre": "O -2.12 0.53 -1.65; O 1.04 1.49 2.07; O 1.61 -2.20 -0.91; O -1.11 2.81 -0.51; O -1.75 -2.00 -1.70; Si 1.38 0.09 2.85; O 0.25 -1.03 3.07; O 2.55 -0.57 1.96; Si -1.85 2.11 -1.77; O -0.47 -3.31 0.23; O 1.89 -0.17 -2.77; Si 1.78 -1.78 -2.47; Si -2.85 -0.85 -1.98; Si 1.08 -3.52 -0.10; O -2.81 1.50 1.86; Si -1.79 -3.25 -0.67; O -0.76 2.29 -2.97; O 3.71 1.14 0.20"}}}, "run_times": ["r²SCAN+rVV10 relaxation and vibrations of the free gas, in VASP (2 atoms): 442 s on 16 vCPUs (AMD EPYC).", "single points in r²SCAN+rVV10, then rev-vdW-DF2, then r²SCAN, then PBE0-D3(BJ), in VASP, 16 runs (2 to 122 atoms): 340 to 4,520 s each on 16 vCPUs (AMD EPYC, Intel Xeon).", "r²SCAN+rVV10 relaxation of the film alone, in VASP, 10 runs (120 atoms): 204 to 884 s each on 16 vCPUs (AMD EPYC, Intel Xeon).", "the search for sites and paths with the learned potential PET-MAD-S 1.6, 5 runs (122 atoms): 3,078 to 10,436 s each on 16 vCPUs (AMD EPYC).", "r²SCAN+rVV10 relaxation of the gas at a site, in VASP, 12 runs (122 atoms): 431 to 1,246 s each on 16 vCPUs (AMD EPYC, Intel Xeon).", "r²SCAN+rVV10 search for the saddle at a top, in VASP, 19 runs (122 atoms): 723 to 3,561 s each on 16 vCPUs (AMD EPYC, Intel Xeon).", "r²SCAN+rVV10 relaxations from both sides of the highest top, in VASP, 5 runs (122 atoms): 2,784 to 5,190 s each on 16 vCPUs (AMD EPYC, Intel Xeon).", "single points in r²SCAN+rVV10, in VASP, 10 runs (120 atoms): 227 to 443 s each on 16 vCPUs (AMD EPYC, Intel Xeon).", "r²SCAN+rVV10 vibrations of the gas in the held film, in VASP, 10 runs (122 atoms): 1,113 to 2,631 s each on 16 vCPUs (AMD EPYC, Intel Xeon)."]}